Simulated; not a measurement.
{"formula": "LaMgPd", "space_group": "Pmma", "property": "electric field gradients and quadrupole couplings", "method": {"name": "r²SCAN", "program": "our DFT code", "known_error": "In our tests on 74 crystals, 83 quadrupole couplings of various elements lay typically 10% from the measured ones, and within 25% four times in five, though small ones can be far off."}, "notes": ["The gradients are for atoms at rest. Vzz is the tensor's principal value of largest size. A coupling is the size of eQVzz/h, for the isotope's tabulated quadrupole moment Q (Stone, IAEA, INDC(NDS)-0833, 2021). A site's number counts its element's sites in the structure's order."], "caution": "Some of these results are doubtful; see the notes after them.", "structure": {"cell": {"a": 13.866, "b": 4.078, "c": 7.787}, "sites": [["La", "2e", 0.25, 0, 0.1285], ["La", "4i", 0.0403, 0, 0.7623], ["Mg", "2f", 0.25, 0.5, 0.775], ["Mg", "4j", 0.1326, 0.5, 0.4288], ["Pd", "2e", 0.25, 0, 0.5441], ["Pd", "4j", 0.0993, 0.5, 0.0511]], "relaxed_in": "r²SCAN", "starting_structure": "a calculated one from the Alexandria database"}, "values": {"sites": {"La1": {"Vzz_1e21_V_per_m2": 1.82, "asymmetry": 0.33, "Vzz_axis": "along a", "isotope": "139La", "quadrupole_coupling_size_MHz": 9.05, "highest_NQR_line_MHz": 1.92}, "La2": {"Vzz_1e21_V_per_m2": -4.77, "asymmetry": 0.73, "Vzz_axis": "towards a neighbouring Pd", "isotope": "139La", "quadrupole_coupling_size_MHz": 23.7, "highest_NQR_line_MHz": 4.8}, "Mg1": {"Vzz_1e21_V_per_m2": 0.36, "asymmetry": 0.82, "isotope": "25Mg", "quadrupole_coupling_size_MHz": 1.73, "highest_NQR_line_MHz": 0.472}, "Mg2": {"Vzz_1e21_V_per_m2": 0.52, "asymmetry": 0.43, "isotope": "25Mg", "quadrupole_coupling_size_MHz": 2.49, "highest_NQR_line_MHz": 0.722}, "Pd1": {"Vzz_1e21_V_per_m2": 2.49, "asymmetry": 0.69, "isotope": "105Pd", "quadrupole_coupling_size_MHz": 39.8, "highest_NQR_line_MHz": 11.1}, "Pd2": {"Vzz_1e21_V_per_m2": 11.1, "asymmetry": 0.76, "isotope": "105Pd", "quadrupole_coupling_size_MHz": 178, "highest_NQR_line_MHz": 48.9}}}, "ground_state": {"method": "r²SCAN", "program": "our DFT code", "energy_above_hull_meV_per_atom": 23, "magnetic_order": "none"}, "notes_on_the_results": {"notes": ["The gradient at Pd1 and Pd2 is what is left of large parts that cancel. In our repeats of gradients over 0.3 × 10²¹ V/m² that passed our other checks, our DFT code's and VASP's sizes differed by over a quarter at 3 of 36 sites of Pd and 12 of 55 of Pt.", "At Mg1, Mg2, Pd1 and Pd2, a coarser mesh of k-points may change the gradient by up to a quarter, or by 0.04 × 10²¹ V/m² where it is small.", "Where the asymmetry is near 1, Vzz's sign and axis say little.", "The remaining notes are on the crystal's structure and ground state.", "The crystal lies 23 meV per atom above another structure of this formula, one from the Materials Project in space group P-62m."]}, "run_times": {"this_property": ["Our DFT code, r²SCAN single point with electric field gradients, 2 runs (18 atoms): 34 s (210 k-points) and 44 s (432 k-points) on 16 vCPUs (Intel Xeon)."]}}